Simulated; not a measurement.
{"formula": "Ni9AlSb2", "space_group": "P4/mmm", "property": "plasma frequency and Fermi velocity", "method": {"name": "r²SCAN", "program": "The DFT code and BoltzTraP2 26.3.1", "known_error": "In our tests on 28 metals, its plasma frequencies missed the measured ones by 13% in the median and were mostly too high, most of all in the magnets Fe and FeSn, at 1.7 and 2.6 times the measured."}, "notes": ["BoltzTraP2 interpolated the bands from 140 irreducible k-points. The sums over the Fermi surface are at 300 K, without spin–orbit coupling. The plasma frequency is Drude's, unscreened. All electrons are taken to have one mean free path λ, which isn't calculated. Correlations that make electrons heavier are left out."], "values": {"plasma_frequency_eV": 2.39, "rms_fermi_velocity_1e5_m_per_s": 2.74, "resistivity_times_mean_free_path_1e-16_ohm_m2": 24.9, "lowest_plasma_frequency_eV": 1.87, "highest_plasma_frequency_eV": 2.61, "resistivity_times_mean_free_path_along_best_axis_1e-16_ohm_m2": 21.1, "resistivity_times_mean_free_path_along_worst_axis_1e-16_ohm_m2": 39.5}, "structure": {"cell": {"a": 3.646, "c": 10.841}, "sites": [["Ni", "1a", 0, 0, 0], ["Ni", "2e", 0, 0.5, 0.5], ["Ni", "2g", 0, 0, 0.3321], ["Ni", "4i", 0, 0.5, 0.1574], ["Al", "1c", 0.5, 0.5, 0], ["Sb", "2h", 0.5, 0.5, 0.3256]], "relaxed_in": "r²SCAN", "starting_structure": "a calculated one from the Alexandria database"}, "ground_state": {"method": "r²SCAN", "program": "dft", "energy_above_hull_meV_per_atom": 17, "magnetic_order": "none"}, "notes_on_the_results": {"notes": ["The plasma frequency is 2.61 eV in the ab plane and 1.87 along c, with a root mean square of 2.39. On their own k-mesh, these sums have 0.35 states per eV and atom at the Fermi level.", "The resistivity times λ is 21.1 × 10⁻¹⁶ Ω m² in the ab plane and 39.5 along c, with a harmonic mean of 24.9."]}, "run_times": {"this_property": ["r²SCAN single point with band energies (12 atoms, 324 k-points, bands at 60 k-points): 17 s on 4 vCPUs (AMD EPYC).", "r²SCAN single point with band energies, 2 runs (12 atoms, 324 k-points): 7 s (bands at 140 k-points) and 19 s (bands at 320 k-points) on 16 vCPUs (AMD EPYC).", "BoltzTraP2, band interpolation and Boltzmann transport, 2 runs (12 atoms, 10 bands): 4 s (60 irreducible k-points) and 4 s (140 irreducible k-points) on 4 vCPUs (AMD EPYC).", "Together these used 8.6 vCPU-minutes."]}}